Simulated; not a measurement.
{"series": "exchange with a surface group, as the face changes (reaction: SiH₂Cl₂(g) + H* → SiH₂Cl* + HCl(g); crystal: GaN; cover of the other sites: H)", "what_changes": "the face", "about": "These values are gathered from the members' own records, and the series may have further members that aren't given here. A pair of members is compared in the methods that have both. The methods disagree on it if two put it in opposite orders, each by more than any stated margin, and it's otherwise too close to tell if one is within that margin. Signs are counted likewise. A percentage is null where the mean size is within the margin. Agreement between methods doesn't show that they're right.", "quantities": [{"quantity": "the largest rise on the whole way from the reactants to the products, any desorption included, in eV", "methods_and_checks": ["Plane-wave PAW DFT on slabs in the DFT code, with no zero-point terms. A learned potential proposed the structures, r²SCAN+rVV10 converged them, and any other method is a single point on those. This sort of step hasn't been checked against measurements. Where 17 of our saddles' energies from the gas were set against experiments, mostly for small molecules on silicon and metals, r²SCAN+rVV10 was off by 0.38 eV on average (70% of their mean size), and too low in 16. On the same structures the error was 0.30 eV (55%) in rev-vdW-DF2, 0.28 eV (51%) in RPBE. RPBE has no dispersion term, so can put a state that dispersion binds, as it does a large adsorbed molecule, far too high. The methods' agreement is therefore also counted without it."], "members": [{"member": "(000-1), at a surface N atom, with one top atom in four uncovered", "r²SCAN+rVV10": 1.95, "HSE06-D3(BJ)": 2.09, "rev-vdW-DF2": 1.82, "RPBE": 1.32, "ωB97M-V": 1.94}, {"member": "(0001), at a surface Ga atom, with one top atom in four uncovered", "note": "Its own record lists a doubt. Its largest rise ends at a product far above its lowest. Its barrier is out of a deeper well, in which a ligand has passed to the surface.", "r²SCAN+rVV10": 1.63, "HSE06-D3(BJ)": 1.55, "rev-vdW-DF2": 1.42, "RPBE": 1.2, "ωB97M-V": 1.62}, {"member": "(0001)-2×2 with N adatoms, at a surface N adatom", "note": "Only a later part of the step has a saddle."}], "agreement": {"margin": 0.03, "all methods but RPBE": {"on_each_member's_sign": {"agree": 2, "disagree": 0}, "on_each_pair's_order": {"agree": 1, "disagree": 0}}, "all methods": {"on_each_member's_sign": {"agree": 2, "disagree": 0}, "on_each_pair's_order": {"agree": 1, "disagree": 0}}, "HSE06-D3(BJ) against r²SCAN+rVV10": {"on_each_member's_sign": {"agree": 2, "disagree": 0}, "on_each_pair's_order": {"agree": 1, "disagree": 0}, "mean_difference": 0.03, "mean_absolute_difference_as_percent_of_the_mean_size": 6.1, "mean_absolute_difference_in_changes_between_members_as_percent_of_their_mean_size": 68.7}, "rev-vdW-DF2 against r²SCAN+rVV10": {"on_each_member's_sign": {"agree": 2, "disagree": 0}, "on_each_pair's_order": {"agree": 1, "disagree": 0}, "mean_difference": -0.17, "mean_absolute_difference_as_percent_of_the_mean_size": 9.5, "mean_absolute_difference_in_changes_between_members_as_percent_of_their_mean_size": 25.0}, "ωB97M-V against r²SCAN+rVV10": {"on_each_member's_sign": {"agree": 2, "disagree": 0}, "on_each_pair's_order": {"agree": 1, "disagree": 0}, "mean_difference": -0.01, "mean_absolute_difference_as_percent_of_the_mean_size": 0.6, "mean_absolute_difference_in_changes_between_members_as_percent_of_their_mean_size": 0.0}, "RPBE against r²SCAN+rVV10": {"on_each_member's_sign": {"agree": 2, "disagree": 0}, "on_each_pair's_order": {"agree": 1, "disagree": 0}, "mean_difference": -0.53, "mean_absolute_difference_as_percent_of_the_mean_size": 29.6, "mean_absolute_difference_in_changes_between_members_as_percent_of_their_mean_size": 62.5}}}, {"quantity": "the adsorption energy, in eV", "methods_and_checks": ["Plane-wave PAW DFT on slabs in the DFT code, with no zero-point terms. A learned potential proposed the structures, r²SCAN+rVV10 converged them, and any other method is a single point on those. This sort of step hasn't been checked against measurements. Where 17 of our saddles' energies from the gas were set against experiments, mostly for small molecules on silicon and metals, r²SCAN+rVV10 was off by 0.38 eV on average (70% of their mean size), and too low in 16. On the same structures the error was 0.30 eV (55%) in rev-vdW-DF2, 0.28 eV (51%) in RPBE. RPBE has no dispersion term, so can put a state that dispersion binds, as it does a large adsorbed molecule, far too high. The methods' agreement is therefore also counted without it."], "members": [{"member": "(000-1), at a surface N atom, with one top atom in four uncovered", "r²SCAN+rVV10": -1.67, "HSE06-D3(BJ)": -1.98, "rev-vdW-DF2": -1.53, "RPBE": -0.51, "ωB97M-V": -1.75}, {"member": "(0001), at a surface Ga atom, with one top atom in four uncovered", "note": "Its own record lists a doubt. Its largest rise ends at a product far above its lowest. Its barrier is out of a deeper well, in which a ligand has passed to the surface.", "r²SCAN+rVV10": -0.71, "HSE06-D3(BJ)": -0.84, "rev-vdW-DF2": -0.6, "RPBE": 0.11, "ωB97M-V": -0.8}, {"member": "(0001)-2×2 with N adatoms, at a surface N adatom", "note": "Its own record lists a doubt. Its path starts with one bond already parted, for which no saddle was located. Its barrier is out of a deeper well, in which a ligand has passed to the surface.", "r²SCAN+rVV10": -0.37, "HSE06-D3(BJ)": -0.51, "rev-vdW-DF2": -0.3, "RPBE": 0.28, "ωB97M-V": -0.42}], "agreement": {"margin": 0.03, "all methods but RPBE": {"on_each_member's_sign": {"agree": 3, "disagree": 0}, "on_each_pair's_order": {"agree": 3, "disagree": 0}}, "all methods": {"on_each_member's_sign": {"agree": 1, "disagree": 2}, "on_each_pair's_order": {"agree": 3, "disagree": 0}}, "HSE06-D3(BJ) against r²SCAN+rVV10": {"on_each_member's_sign": {"agree": 3, "disagree": 0}, "on_each_pair's_order": {"agree": 3, "disagree": 0}, "mean_difference": -0.193, "mean_absolute_difference_as_percent_of_the_mean_size": 21.1, "mean_absolute_difference_in_changes_between_members_as_percent_of_their_mean_size": 13.8}, "rev-vdW-DF2 against r²SCAN+rVV10": {"on_each_member's_sign": {"agree": 3, "disagree": 0}, "on_each_pair's_order": {"agree": 3, "disagree": 0}, "mean_difference": 0.107, "mean_absolute_difference_as_percent_of_the_mean_size": 11.6, "mean_absolute_difference_in_changes_between_members_as_percent_of_their_mean_size": 5.4}, "ωB97M-V against r²SCAN+rVV10": {"on_each_member's_sign": {"agree": 3, "disagree": 0}, "on_each_pair's_order": {"agree": 3, "disagree": 0}, "mean_difference": -0.0733, "mean_absolute_difference_as_percent_of_the_mean_size": 8.0, "mean_absolute_difference_in_changes_between_members_as_percent_of_their_mean_size": 3.1}, "RPBE against r²SCAN+rVV10": {"on_each_member's_sign": {"agree": 1, "disagree": 2}, "on_each_pair's_order": {"agree": 3, "disagree": 0}, "mean_difference": 0.877, "mean_absolute_difference_as_percent_of_the_mean_size": 95.6, "mean_absolute_difference_in_changes_between_members_as_percent_of_their_mean_size": 39.2}}}, {"quantity": "the reaction energy, in eV", "methods_and_checks": ["Plane-wave PAW DFT on slabs in the DFT code, with no zero-point terms. A learned potential proposed the structures, r²SCAN+rVV10 converged them, and any other method is a single point on those. This sort of step hasn't been checked against measurements. Where 17 of our saddles' energies from the gas were set against experiments, mostly for small molecules on silicon and metals, r²SCAN+rVV10 was off by 0.38 eV on average (70% of their mean size), and too low in 16. On the same structures the error was 0.30 eV (55%) in rev-vdW-DF2, 0.28 eV (51%) in RPBE. RPBE has no dispersion term, so can put a state that dispersion binds, as it does a large adsorbed molecule, far too high. The methods' agreement is therefore also counted without it."], "members": [{"member": "(000-1), at a surface N atom, with one top atom in four uncovered", "r²SCAN+rVV10": 0.16, "HSE06-D3(BJ)": -0.02, "rev-vdW-DF2": 0.18, "RPBE": 0.7, "ωB97M-V": 0.06}, {"member": "(0001), at a surface Ga atom, with one top atom in four uncovered", "note": "Its own record lists a doubt. Its largest rise ends at a product far above its lowest. Its barrier is out of a deeper well, in which a ligand has passed to the surface.", "r²SCAN+rVV10": 0.07, "HSE06-D3(BJ)": -0.17, "rev-vdW-DF2": 0.09, "RPBE": 0.66, "ωB97M-V": -0.02}, {"member": "(0001)-2×2 with N adatoms, at a surface N adatom", "note": "Its own record lists a doubt. Its barrier is out of a deeper well, in which a ligand has passed to the surface.", "r²SCAN+rVV10": -0.11, "HSE06-D3(BJ)": -0.29, "rev-vdW-DF2": -0.01, "RPBE": 0.52, "ωB97M-V": -0.27}], "agreement": {"margin": 0.03, "all methods but RPBE": {"on_each_member's_sign": {"agree": 0, "disagree": 1, "too_close_to_tell": 2}, "on_each_pair's_order": {"agree": 3, "disagree": 0}}, "all methods": {"on_each_member's_sign": {"agree": 0, "disagree": 2, "too_close_to_tell": 1}, "on_each_pair's_order": {"agree": 3, "disagree": 0}}, "HSE06-D3(BJ) against r²SCAN+rVV10": {"on_each_member's_sign": {"agree": 1, "disagree": 1, "too_close_to_tell": 1}, "on_each_pair's_order": {"agree": 3, "disagree": 0}, "mean_difference": -0.2, "mean_absolute_difference_as_percent_of_the_mean_size": 176.5, "mean_absolute_difference_in_changes_between_members_as_percent_of_their_mean_size": 22.2}, "rev-vdW-DF2 against r²SCAN+rVV10": {"on_each_member's_sign": {"agree": 2, "disagree": 0, "too_close_to_tell": 1}, "on_each_pair's_order": {"agree": 3, "disagree": 0}, "mean_difference": 0.0467, "mean_absolute_difference_as_percent_of_the_mean_size": 41.2, "mean_absolute_difference_in_changes_between_members_as_percent_of_their_mean_size": 29.6}, "ωB97M-V against r²SCAN+rVV10": {"on_each_member's_sign": {"agree": 2, "disagree": 0, "too_close_to_tell": 1}, "on_each_pair's_order": {"agree": 3, "disagree": 0}, "mean_difference": -0.117, "mean_absolute_difference_as_percent_of_the_mean_size": 102.9, "mean_absolute_difference_in_changes_between_members_as_percent_of_their_mean_size": 25.9}, "RPBE against r²SCAN+rVV10": {"on_each_member's_sign": {"agree": 2, "disagree": 1}, "on_each_pair's_order": {"agree": 3, "disagree": 0}, "mean_difference": 0.587, "mean_absolute_difference_as_percent_of_the_mean_size": 517.6, "mean_absolute_difference_in_changes_between_members_as_percent_of_their_mean_size": 33.3}}}]}